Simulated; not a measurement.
{"step": "tmm* → CH2C(CH)CH2* + H*", "abbreviations": {"tmm": "trimethylenemethane, C4H6"}, "face": "HfN(100)", "about": "Part of a network of reactions for the thermal atomic layer deposition of HfN on itself. The slab was cut from the crystal at rev-vdW-DF2's lattice (a = 4.529 Å), and is 6.9 Å thick, with its lowest 50% of atoms held and Hf and N outermost. In rev-vdW-DF2 it had the lowest surface energy of 6 endings with the film's own formula, of 6 low-index faces that aren't polar, each in its smallest cell. In rev-vdW-DF2's tests of this slab with Cl, CO and an adatom, a finer k-mesh than the energies' moved an energy of adsorption by up to 0.02 eV (1.1%), a wider cell (where the site was the same) by 0.01 eV (0.6%), and more held layers by 0.07 eV (3.0%), where the percentages are of those energies' mean size. Its low work function can bring the program's warning of density in the vacuum, but 7.5 Å more vacuum moved the energies of NH₃, NH₂ and Br by at most 0.001 eV (0.1% of their binding). Vibrations are taken on a rigid slab, so by the reduced mass the stretch of a bond to one of its N, other than H's, can be a quarter or more too low.", "method": "Plane-wave PAW DFT in our DFT code. rev-vdW-DF2 made the structures and vibrations, from starts that learned potentials proposed, and r²SCAN+rVV10, optB88-vdW and RPBE are single points on those structures. optB88-vdW is close kin to rev-vdW-DF2, so their agreement shows little, and RPBE has no dispersion, so it binds large fragments too weakly. A star marks what is adsorbed. Each fragment is alone in its cell on a clean face, where a film that grows is crowded and rough. Energies are electronic, with no zero-point energy unless they say so. The slab is Hf40N40, with its lowest 40 atoms held, in a cell of 1.03 nm² by 22.5 Å, with a dipole correction. Its k-mesh is 2×2 shifted for structures and 3×3 for energies, which are extrapolated from a Gaussian smearing of 0.2 eV. Each energy had a search for lower electronic states. rev-vdW-DF2's also tested for a magnet, and the other methods have spin only where it found one. Wavenumbers are with the slab held still, so by the reduced mass the stretch of a bond to one of its atoms is too low, by up to about half where that atom is much the lighter. Reactants and products are each at their lowest found, and apart, from runs that aren't among those timed here. Atoms count as bonded within 1.22 times the sum of their covalent radii plus 0.1 Å, and hollows of different stacking aren't told apart.", "search": "The learned potential PET-MAD began 18 scans and 40 guesses with the bonds half made, and refined the lowest, which it also tried at 24 other places. Another learned potential climbed from 32 copies of the lowest tops. DFT tried 2 of the lowest paths, and a lower one may exist. Moves between sites and conformers are taken to be faster than the step. One calculator jumped between all these structures, which is the likely cause of any warning on its trajectory's energy.", "known_errors": ["Against 15 barriers of small molecules on Ru, Rh, Ir and NiAl, derived from measurements (three are those of functionals that match molecular beams, one of them RPBE), the mean absolute error was 0.41 eV (46% of the mean size) in rev-vdW-DF2, 0.50 (55%) in r²SCAN+rVV10, 0.35 (39%) in optB88-vdW and 0.16 (18%) in RPBE. On average rev-vdW-DF2 put the 7 from the gas 0.56 eV (77%) too low, the 5 splittings on the surface 0.29 eV (31%) too low and the 3 recombinations 0.28 eV (22%) too high. In rev-vdW-DF2, 29 differences between them of over 0.2 eV (0.87 on average) were 58% off, and 86% had the right sign. So rev-vdW-DF2 missed our pass mark (0.2 eV and 25%, with differences under 50% off and 85% right in sign). RPBE met it. Trends between faces are barely tested. No measured case had a halogen, a precursor or a large ligand, or was on Mo or a silicide.", "A random 162 steps were searched again on PET-MAD alone, about three times as hard and from another seed. In rev-vdW-DF2 its top was over 0.1 eV lower (about 14% of a typical barrier) in 24, and that much higher in 11. Only 10 of the lower ones were converged saddles that lead to the products, and those were at most 0.5 eV lower.", "As a test of the program alone, VASP made r²SCAN+rVV10 single points on the same structures for 1099 steps of smaller fragments without spin. Its barriers differed from our DFT code's by a mean 0.004 eV (0.6% of their mean size), and by at most 0.03."], "outcome": "The top is a saddle that was converged on DFT's forces, with a negative curvature along its mode. DFT relaxations from its two sides gave the structures before and after it. Those could stop at 0.05 eV/Å, so either may be a shelf and no true minimum.", "top_above_the_reactants_eV": {"rev-vdW-DF2": 1.57, "r²SCAN+rVV10": 1.56, "optB88-vdW": 1.52, "RPBE": 1.68, "range": "0.16 eV, 10% of their mean size (0.05 eV without RPBE)"}, "reaction_energy_eV": {"rev-vdW-DF2": 0.86, "r²SCAN+rVV10": 0.62, "optB88-vdW": 0.74, "RPBE": 0.84, "range": "0.24 eV, 31% of their mean size (0.24 eV without RPBE)", "signs": "agree"}, "rates": {"about": "By transition-state theory, at kT/h over the highest in free energy of the top and the two sides, with no tunnelling, diffusion or count of equivalent paths. Where two fragments meet, a constant is per site, and is to be multiplied by both coverages. The adsorbate's atoms vibrate harmonically on a rigid slab, with imaginary modes and those under 50 cm⁻¹ raised to that, which understates the entropy of what is loosely bound.", "°C": [200, 300, 400], "forward": {"rev-vdW-DF2_zero_point_change_to_the_top_eV": -0.17, "rev-vdW-DF2_prefactor_over_the_top_at_300_°C_per_s": "4.6e+12", "log10_rate_constant_per_s": {"rev-vdW-DF2": [-2.3, 0.4, 2.2], "r²SCAN+rVV10": [-2.2, 0.5, 2.3], "optB88-vdW": [-1.8, 0.8, 2.6], "RPBE": [-3.5, -0.6, 1.4], "range": [1.7, 1.4, 1.2], "range_without_RPBE": [0.5, 0.4, 0.4]}}, "backward": {"rev-vdW-DF2_zero_point_change_to_the_top_eV": 0.01, "rev-vdW-DF2_prefactor_over_the_top_at_300_°C_per_s": "4.5e+12", "log10_rate_constant_per_s": {"rev-vdW-DF2": [5.0, 6.3, 7.3], "r²SCAN+rVV10": [2.6, 4.3, 5.6], "optB88-vdW": [4.2, 5.7, 6.7], "RPBE": [3.6, 5.2, 6.3], "range": [2.4, 2.0, 1.7], "range_without_RPBE": [2.4, 2.0, 1.7]}}}, "in_rev-vdW-DF2": {"apart": {"tmm*": "C to 1 Hf (×3)", "CH2C(CH)CH2*": "C to 2 Hf; C to 1 Hf (×2)", "H*": "H to 1 Hf"}, "along_the_path": {"before": {"eV_against_the_top_on_the_structures_mesh": -1.53, "parting_C8–H10_Å": 1.1, "bonded": "C to 1 Hf (×3)"}, "top": {"eV_against_the_top_on_the_structures_mesh": 0.0, "parting_C8–H10_Å": 1.94, "bonded": "C to 1 Hf (×2); C to 2 Hf; H to 1 Hf"}, "after": {"eV_against_the_top_on_the_structures_mesh": -0.46, "parting_C8–H10_Å": 3.48, "bonded": "C to 1 Hf (×2); C to 2 Hf; H to 2 Hf"}}, "at_the_top": {"bonds_to_the_slab_Å": {"C1–Hf(s)": [2.42], "C5–Hf(s)": [2.47], "C8–Hf(s)": [2.27, 2.71], "H10–Hf(s)": [1.93]}, "own_bonds_Å": {"C1–C4": 1.44, "C4–C5": 1.42, "C4–C8": 1.49}, "bader_charge_e": -1.64, "bader_charges_e": {"C1": -0.36, "C4": 0.0, "C5": -0.33, "C8": -0.55}, "work_function_eV": {"clean": 2.87, "with_it": 3.53}, "d_band_centre_of_the_bonded_atoms_when_clean_eV": 1.44, "largest_move_of_a_slab_atom_Å": 0.28, "wavenumbers_cm-1": "747i 134 162 207 288 304 398 450 480 544 594 620 703 713 753 846 870 987 1007 1045 1251 1268 1407 1421 1465 2945 2961 2966 3035 3048", "structure_Å": "C1 0.00 0.00 2.34; H2 -0.93 -0.28 2.86; H3 0.38 0.99 2.63; C4 1.00 -1.04 2.32; C5 0.61 -2.40 2.43; H6 1.41 -3.12 2.62; H7 -0.34 -2.60 2.95; C8 2.44 -0.77 2.00; H9 3.03 -0.63 2.92; H10 2.53 1.17 2.05; Hf(s) -0.70 0.26 0.03; Hf(s) 0.29 -2.79 0.01; Hf(s) 2.34 1.19 0.12; Hf(s) 3.29 -1.68 0.11"}}, "run_times": ["a search for a fragment's poses with the learned potential PET-MAD (90 atoms): 256 s on 16 vCPUs (AMD EPYC).", "a search for a step's saddles with the learned potential PET-MAD (90 atoms): 683 s on 16 vCPUs (AMD EPYC).", "rev-vdW-DF2 search for a saddle and its ends in our DFT code, with the learned potential PET-MAD choosing the steps (90 atoms): 908 s on 16 vCPUs (AMD EPYC).", "rev-vdW-DF2 relaxation of a slab in our DFT code (80 atoms): 41 s on 16 vCPUs (AMD EPYC).", "rev-vdW-DF2 single point on a slab in our DFT code, with a search for lower electronic states, 3 runs (80 to 90 atoms): 29 to 464 s each on 16 vCPUs (AMD EPYC).", "r²SCAN+rVV10 single point on a slab in our DFT code, with a search for lower electronic states, 2 runs (80 to 90 atoms): 169 to 399 s each on 16 vCPUs (AMD EPYC, Intel Xeon).", "optB88-vdW single point on a slab in our DFT code, with a search for lower electronic states, 2 runs (80 to 90 atoms): 146 to 164 s each on 16 vCPUs (Intel Xeon).", "RPBE single point on a slab in our DFT code, with a search for lower electronic states, 2 runs (80 to 90 atoms): 51 to 84 s each on 16 vCPUs (AMD EPYC).", "searches for saddles and their ends with a learned potential, and not DFT (90 atoms): 11 s on one shared H100.", "rev-vdW-DF2 force constants of an adsorbate by finite differences in our DFT code, 2 runs (90 atoms): 560 to 1,398 s each on 16 vCPUs (AMD EPYC, Intel Xeon)."]}